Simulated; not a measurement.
{"formula": "Mg2In6Sn", "space_group": "P-1", "property": "plasma frequency and Fermi velocity", "method": {"name": "r²SCAN", "program": "The DFT code and BoltzTraP2 26.3.1", "known_error": "In our tests on 28 metals, its plasma frequencies missed the measured ones by 13% in the median and were mostly too high, most of all in the magnets Fe and FeSn, at 1.7 and 2.6 times the measured."}, "notes": ["BoltzTraP2 interpolated the bands from 11090 irreducible k-points. The sums over the Fermi surface are at 300 K, without spin–orbit coupling. The plasma frequency is Drude's, unscreened. All electrons are taken to have one mean free path λ, which isn't calculated. Correlations that make electrons heavier are left out."], "values": {"plasma_frequency_eV": 6.29, "rms_fermi_velocity_1e5_m_per_s": 9.87, "resistivity_times_mean_free_path_1e-16_ohm_m2": 13.2, "lowest_plasma_frequency_eV": 5.75, "highest_plasma_frequency_eV": 7.04, "resistivity_times_mean_free_path_along_best_axis_1e-16_ohm_m2": 11.1, "resistivity_times_mean_free_path_along_worst_axis_1e-16_ohm_m2": 15.4}, "structure": {"cell": {"a": 4.689, "b": 7.23, "c": 7.065, "alpha": 97.6, "beta": 101.63, "gamma": 100.44}, "sites": [["Mg", "2i", 0.3199, 0.6722, 0.0031], ["In", "2i", 0.1022, 0.2985, 0.6824], ["In", "2i", 0.2961, 0.402, 0.3024], ["In", "2i", 0.3722, 0.9346, 0.6701], ["Sn", "1a", 0, 0, 0]], "relaxed_in": "r²SCAN", "starting_structure": "a calculated one from the Alexandria database"}, "ground_state": {"method": "r²SCAN", "program": "dft", "energy_above_hull_meV_per_atom": 53, "magnetic_order": "none"}, "notes_on_the_results": {"notes": ["The plasma frequency is 7.04 eV at 25° from [110], 6.02 at 10° from [1−10] and 5.75 at 6° from c, with a root mean square of 6.29. On their own k-mesh, these sums have 0.39 states per eV and atom at the Fermi level.", "The resistivity times λ is 11.1 × 10⁻¹⁶ Ω m² at 25° from [110], 13.9 at 9° from [1−10] and 15.4 at 5° from c, with a harmonic mean of 13.2."]}, "run_times": {"this_property": ["r²SCAN single point with band energies, 14 runs (9 atoms, 225 k-points): from 15 s (bands at 182 k-points) to 65 s (bands at 2,218 k-points) on 16 vCPUs (AMD EPYC), summing to 9.0 min.", "BoltzTraP2, band interpolation and Boltzmann transport, 3 runs (9 atoms, 6 bands): from 8 s (182 irreducible k-points) to 17 s (1,322 irreducible k-points) on 4 vCPUs (AMD EPYC), summing to 35 s.", "BoltzTraP2, band interpolation and Boltzmann transport, 2 runs (9 atoms, 6 bands): 41 s (4,047 irreducible k-points) and 6.0 min (11,090 irreducible k-points) on 32 vCPUs (AMD EPYC).", "Together these used 6.0 vCPU-hours."]}}